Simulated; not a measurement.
{"formula": "Ag5TeO5", "space_group": "C2/m", "property": "electric field gradients and quadrupole couplings", "method": {"name": "r²SCAN", "program": "dft", "known_error": "In our tests on 74 crystals, 83 quadrupole couplings of various elements lay typically 10% from the measured ones, and within 25% four times in five, though small ones can be far off."}, "notes": ["The gradients are for atoms at rest. Vzz is the tensor's principal value of largest size. A coupling is the size of eQVzz/h, for the isotope's tabulated quadrupole moment Q (Stone, IAEA, INDC(NDS)-0833, 2021). A site's number counts its element's sites in the structure's order.", "Spin–orbit coupling is left out, which can move the gradients at and beside Te. In our tests it moved some heavy elements' by next to nothing, and Bi's in Bi₂Se₃ by over half."], "caution": "Some of these results are doubtful; see the notes after them.", "structure": {"cell": {"a": 12.64, "b": 3.85, "c": 6.871, "beta": 102.19}, "sites": [["Ag", "2a", 0, 0, 0], ["Ag", "4i", 0.3048, 0, 0.6872], ["Ag", "4i", 0.3176, 0, 0.1111], ["Te", "2c", 0, 0, 0.5], ["O", "2d", 0, 0.5, 0.5], ["O", "4i", 0.0918, 0, 0.3059], ["O", "4i", 0.1254, 0, 0.7138]], "relaxed_in": "r²SCAN", "starting_structure": "a calculated one from the Alexandria database"}, "values": {"sites": {"Ag1": {"Vzz_1e21_V_per_m2": -16.6, "asymmetry": 0.62}, "Ag2": {"Vzz_1e21_V_per_m2": 15.1, "asymmetry": 0.04}, "Ag3": {"Vzz_1e21_V_per_m2": 10.3, "asymmetry": 0.43}, "Te": {"Vzz_1e21_V_per_m2": 19.7, "asymmetry": 0.14}, "O1": {"Vzz_1e21_V_per_m2": 16.8, "asymmetry": 0.06, "Vzz_axis": "along b (towards a neighbouring Te)", "isotope": "17O", "quadrupole_coupling_size_MHz": 10.4, "highest_NQR_line_MHz": 3.11}, "O2": {"Vzz_1e21_V_per_m2": 9.86, "asymmetry": 0.19, "Vzz_axis": "towards a neighbouring Te", "isotope": "17O", "quadrupole_coupling_size_MHz": 6.11, "highest_NQR_line_MHz": 1.82}, "O3": {"Vzz_1e21_V_per_m2": 12.1, "asymmetry": 0.02, "Vzz_axis": "towards a neighbouring Te", "isotope": "17O", "quadrupole_coupling_size_MHz": 7.49, "highest_NQR_line_MHz": 2.25}}}, "ground_state": {"method": "r²SCAN", "program": "dft", "energy_above_hull_meV_per_atom": 62, "magnetic_order": "none"}, "notes_on_the_results": {"notes": ["By Löwdin's projections, O1's p orbital along the axis of Vzz holds 1.44 electrons, and the two across it 1.87 each on average; O2's p orbital along the axis of Vzz holds 1.51 electrons, and the two across it 1.79 each on average; O3's p orbital along the axis of Vzz holds 1.49 electrons, and the two across it 1.81 each on average. These counts move charge from anions to cations, so they compare only between sites with like neighbours, and to about 0.03 electron. In our tests such counts followed large changes of a gradient, but not always those of about 10%.", "At Ag1, Ag2, Ag3 and Te, a coarser mesh of k-points may change the gradient by up to a quarter, or by 0.04 × 10²¹ V/m² where it is small."]}, "run_times": {"this_property": ["r²SCAN single point with electric field gradients, 2 runs (11 atoms): 13 s (588 k-points) and 21 s (1,250 k-points) on 16 vCPUs (AMD EPYC).", "r²SCAN single point (11 atoms, 588 k-points): 20 s on 16 vCPUs (AMD EPYC).", "Together these used 14 vCPU-minutes."]}}